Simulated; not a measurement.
{"formula": "C16H13NO6W", "space_group": "P-1", "property": "orbital make-up of the electronic states", "method": {"name": "r²SCAN+rVV10, with Löwdin's projections of the states", "program": "our DFT code", "known_error": "In our tests on 61 crystals, our DFT code and VASP agreed within 0.05 eV on a centre and 1 point on a share nine times in ten, but another choice of orbitals often changes a share by 10 to 60% of itself, and typically moves a centre by 0.1 eV, or by 0.3 for an early metal's d and 0.7 for a metal's p."}, "notes": ["Our DFT code projects the states on free atoms' orbitals, made orthogonal by Löwdin's method, and our own script averages over energy, so counts and shares are approximate.", "A shell's centre is the mean energy of the middle 80% of its filled states, over all its element's atoms, and its marks are the means around their 10% and 90% points. Its count includes its share of the bonds, so a formally empty shell has one too.", "What a shell has below the lowest energy that is counted, as in the 2s bands of N, O and F, is left out, so its count can be short.", "Energies are from the valence-band top, and states are counted down to −12 eV. A shell may have gaps between its marks, so its centre is a mean and needn't be a level. Weight in a distant band can pull a mark far out, and the centre too.", "The shares of the highest filled and the lowest empty state are means over any states that are degenerate with them. Those within 0.3 eV can differ, since a flatter band nearby can outweigh that state.", "The rest of the states lies in shells that aren't named, such as most elements' outer s, or in no orbital, as between the atoms. Most metals' empty p shells aren't projected on, so their neighbours' counts and shares take in part of that weight.", "These states are calculated without spin–orbit coupling, which would split W 5d.", "The remaining notes are on the crystal's structure and ground state.", "In a crystal of molecules, the gap in r²SCAN+rVV10 was typically 35 to 45% narrower than by G₀W₀ in our tests."], "values": {"filled_shells": {"N 2p": {"electrons_per_atom": 2.8, "centre_eV": -5.54, "lower_mark_eV": -9.1, "upper_mark_eV": -1.9}, "H 1s": {"electrons_per_atom": 0.7, "centre_eV": -5.83, "lower_mark_eV": -9.6, "upper_mark_eV": -2.9}, "W 5d": {"electrons_per_atom": 5.1, "centre_eV": -2.14, "lower_mark_eV": -7.3, "upper_mark_eV": 0.0}, "C 2p": {"electrons_per_atom": 2.6, "centre_eV": -5.11, "lower_mark_eV": -8.8, "upper_mark_eV": -1.5}, "O 2p": {"electrons_per_atom": 4.4, "centre_eV": -5.93, "lower_mark_eV": -8.9, "upper_mark_eV": -1.9}}, "shares_within_0.3_eV_of_the_valence_band_top_percent": {"W 5d": 52, "O 2p": 23, "C 2p": 18, "N 2p": 4, "H 1s": 1, "the rest": 2}, "shares_within_0.3_eV_of_the_conduction_band_bottom_percent": {"C 2p": 64, "O 2p": 18, "N 2p": 9, "H 1s": 2, "the rest": 7}, "shares_of_the_highest_filled_state_percent": {"W 5d": 54, "O 2p": 24, "C 2p": 20, "N 2p": 1, "the rest": 2}, "shares_of_the_lowest_empty_state_percent": {"C 2p": 63, "N 2p": 15, "O 2p": 12, "H 1s": 3, "the rest": 7}}, "structure": {"cell": {"a": 5.903, "b": 9.206, "c": 14.562, "alpha": 82.19, "beta": 83.81, "gamma": 86.49}, "sites": [["N", "2i", 0.1748, 0.2318, 0.1886], ["H", "2i", -0.0042, 0.2378, 0.0721], ["H", "2i", 0.0762, 0.6825, 0.6413], ["H", "2i", 0.1076, 0.6186, 0.8012], ["H", "2i", 0.0717, 0.5181, 0.4196], ["H", "2i", 0.11, 0.403, 0.9345], ["H", "2i", 0.1611, 0.4629, 0.1781], ["H", "2i", 0.2227, 0.5717, 0.31], ["H", "2i", 0.2064, 0.0937, 0.087], ["H", "2i", 0.1895, 0.0754, 0.4675], ["H", "2i", 0.3442, 0.2886, 0.5465], ["H", "2i", 0.4117, 0.4528, 0.9084], ["H", "2i", 0.5117, 0.2903, 0.0465], ["H", "2i", 0.5437, 0.4731, 0.403], ["W", "2i", 0.4703, 0.9298, 0.2471], ["C", "2i", 0.0677, 0.3712, 0.217], ["C", "2i", 0.0841, 0.3543, 0.3212], ["C", "2i", 0.1682, 0.2099, 0.0916], ["C", "2i", 0.1835, 0.4784, 0.3629], ["C", "2i", 0.255, 0.8372, 0.1737], ["C", "2i", 0.2831, 0.3915, 0.9539], ["C", "2i", 0.2717, 0.1727, 0.4336], ["C", "2i", 0.2781, 0.2311, 0.3319], ["C", "2i", 0.2843, 0.1456, 0.2501], ["C", "2i", 0.2827, 0.8509, 0.3677], ["C", "2i", 0.298, 0.9926, 0.6792], ["C", "2i", 0.3367, 0.3023, 0.0287], ["C", "2i", 0.3483, 0.2803, 0.473], ["C", "2i", 0.3456, 0.2607, 0.7425], ["C", "2i", 0.35, 0.006, 0.8772], ["C", "2i", 0.4099, 0.4012, 0.3946], ["O", "2i", 0.1456, 0.7759, 0.1321], ["O", "2i", 0.1615, 0.9574, 0.6374], ["O", "2i", 0.1835, 0.7975, 0.4347], ["O", "2i", 0.2385, 0.3703, 0.7334], ["O", "2i", 0.2514, 0.9751, 0.9492], ["O", "2i", 0.4777, 0.3193, 0.3177]], "relaxed_in": "r²SCAN+rVV10", "starting_structure": "a measured one from the Crystallography Open Database"}, "ground_state": {"method": "r²SCAN+rVV10", "program": "our DFT code", "energy_above_hull_meV_per_atom": 375, "magnetic_order": "none"}, "notes_on_the_results": {"notes": ["The remaining notes are on the crystal's structure and ground state.", "Its volume ends 6% smaller than in the measured structure from which it began. The calculation leaves out thermal and zero-point expansion."]}, "run_times": {"this_property": ["Our DFT code, r²SCAN+rVV10 single point with density of states (74 atoms, 45 k-points, 240-point k-mesh for the density of states): 5.1 min on 16 vCPUs (Intel Xeon)."]}}